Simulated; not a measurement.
{"material": "amorphous Nb₄₇Ti₃₈Si₁₅ oxide", "family": "optical oxide films and glasses", "design": {"base": "Nb", "second": "Ti", "second_percent": 38, "third": "Si", "third_percent": 15, "fourth": null, "fourth_percent": 0}, "nominal_atomic_percent": {"Nb": 14.53, "O": 69.09, "Si": 4.64, "Ti": 11.75}, "method": "The learned potential PET-MAD-S 1.6 cooled 6 melts of about 99 atoms (starting temperature 3300 to 4200 K) at 72 to 93 K/ps, with its pressure corrected to DFT's, to 45% of their starting temperature, and then to 300 K in a few ps. r²SCAN+rVV10 then relaxed each glass's atoms and volume at 0 K. Springs kept the hot anions from pairing. So fast a quench leaves more disorder than a real glass has, and the composition may really crystallise or unmix. VASP then calculated the cells in r²SCAN+rVV10 at one k-point, without spin. A cell counts as relaxed if no force is over 0.15 eV/Å. A learned potential proposes how the ions follow a strain or a field, and directions in which it slides are pinned. That can leave one cell's modulus a fifth too high. The moduli are Voigt's averages, an upper bound. Neighbours are counted within 1.32 times the cation's usual distance to its three nearest anions, and their means are over the cations. The mean bond length averages each kind of bond's median. The formation energy is from the elements' crystals and molecules, whose runs had their own cutoff and k-meshes, with no correction. The electrons' responses are plain r²SCAN's. The spectrum is of independent electrons on a finer mesh, with the empty bands raised by HSE06's shift. Tauc's line is fitted where α is 30,000 to 200,000 per cm, and no gap is given where it ends well below the cells' lowest transitions. The index is at 633 nm, from ε∞ in a finite field, with that spectrum's dispersion.", "check_against_measurements": {"summary": "Against measurements on dense films and bulk glasses of oxides and oxynitrides, this method's mean error, and its root-mean-square error in a change, were: density 1% low and 5% (45 cases); Young's modulus 18% low and 21% (29 cases); index 1% high and 3% (34 cases); dielectric constant κ 3% low and 37% (76 cases); Tauc gap 13% low and 23% (31 cases, and 1 with no value). Over amorphous materials of all sorts, they were 1% high and 2% for 50 bond lengths, and 1% high and 13% for 53 coordination numbers. No formation energy or thermal conductivity was compared.", "properties": {"density": {"bar": "met", "least_change_taken_as_resolved": "12%"}, "Young's modulus": {"bar": "missed, with an error in a change of 21% (23% among films), against a bar of 11% and 64% for predicting no change", "least_change_taken_as_resolved": "26%"}, "refractive index": {"bar": "missed, with an error in a change of 4.1% among films, against a bar of 3.5% and 19% for predicting no change", "least_change_taken_as_resolved": "7%"}, "dielectric constant κ": {"bar": "missed, with an error in a change of 37% (45% among films), against a bar of 15% and 90% for predicting no change", "least_change_taken_as_resolved": "57%"}, "Tauc gap": {"bar": "missed, with an error in a change of 23%, against a bar of 9% and 39% for predicting no change", "least_change_taken_as_resolved": "26%"}, "mean bond length": {"bar": "missed, with an error in a change of 2.7% among films, against a bar of 2% and 22% for predicting no change", "least_change_taken_as_resolved": "4%"}, "mean coordination number": {"bar": "missed, with an error in a change of 13% (15% among films), against a bar of 10% and 69% for predicting no change", "least_change_taken_as_resolved": "17%"}}}, "density_g_per_cm3": {"mean": 3.859, "standard_error": 0.084, "cells": 6}, "youngs_modulus_gpa": {"mean": 82.112, "standard_error": 2.806, "cells": 5}, "refractive_index": {"mean": 2.133, "standard_error": 0.023, "cells": 4}, "static_dielectric_constant": {"mean": 18.544, "standard_error": 0.848, "cells": 4}, "tauc_gap_ev": {"mean": 4.206, "standard_error": 0.068, "cells": 4}, "mean_coordination": {"mean": 5.185, "standard_error": 0.063, "cells": 6}, "mean_bond_length_angstrom": {"mean": 1.889, "standard_error": 0.008, "cells": 6}, "formation_energy_ev_per_atom": {"mean": -2.999, "standard_error": 0.006, "cells": 6}, "reuss_lower_bound_on_youngs_modulus_gpa": 70.884, "neighbours": {"Nb": {"O": {"number": 5.581, "median_distance_angstrom": 1.953}}, "O": {"Nb": {"number": 1.168, "median_distance_angstrom": 1.953}, "Si": {"number": 0.273, "median_distance_angstrom": 1.626}, "Ti": {"number": 0.881, "median_distance_angstrom": 1.884}}, "Si": {"O": {"number": 4.0, "median_distance_angstrom": 1.626}}, "Ti": {"O": {"number": 5.171, "median_distance_angstrom": 1.884}}}, "spectrum": {"note": "Near and below the gap it includes the defect states that so fast a quench leaves.", "photon_energy_ev": [3.2, 3.7, 4.2, 4.7, 5.2, 5.7, 6.2, 6.7, 7.2], "epsilon_2": [0.0, 0.0, 0.031, 0.909, 3.332, 5.181, 5.643, 5.362, 4.833]}, "notes_on_the_results": {"remarks": ["Cell 6 gave no elastic constants. They came out unstable, which this method's noise can cause.", "HSE06's highest filled and lowest empty levels at Γ, which may be a defect's, lie 4.27, 4.28, 4.42, 4.21 eV apart in the cells. It puts the six levels on each side of the gap 1.13 eV further apart, on average, than r²SCAN does.", "Tauc's line is fitted to the cells' mean r²SCAN spectrum of independent electrons, raised by that much, where α is 30,000 to 200,000 cm⁻¹. α first reaches 10,000 cm⁻¹ at 4.35 eV and 100,000 cm⁻¹ at 4.80 eV.", "The cells' own indices are 2.147, 2.191, 2.087, 2.107, and those cells' mean density is 3.890 g/cm³."]}, "run_times": ["melt and quench on the learned potential PET-MAD-S 1.6 (with VASP's single points, to correct its pressure), 6 runs (97 to 104 atoms): 3,859 to 7,152 s each on 4 vCPUs (AMD EPYC, Intel Xeon).", "r²SCAN+rVV10 relaxation in VASP, 6 runs (97 to 104 atoms): 317 to 1,439 s each on 16 vCPUs (AMD EPYC, Intel Xeon).", "r²SCAN response to a field in VASP, 4 runs (97 to 104 atoms): 2,032 to 3,286 s each on 16 vCPUs (AMD EPYC, Intel Xeon).", "r²SCAN response to a field in VASP (again, by damped steps, as the Born charges had missed their sum rule) (100 atoms): 5,256 s on 16 vCPUs (AMD EPYC).", "r²SCAN+rVV10 force constants in VASP, 4 runs (97 to 104 atoms): 764 to 1,082 s each on 16 vCPUs (AMD EPYC, Intel Xeon).", "r²SCAN+rVV10 elastic constants in VASP, 5 runs (97 to 104 atoms): 953 to 1,919 s each on 16 vCPUs (AMD EPYC, Intel Xeon).", "HSE06 levels in VASP, 4 runs (97 to 104 atoms): 242 to 351 s each on 16 vCPUs (AMD EPYC).", "r²SCAN optical spectrum in VASP, 4 runs (97 to 104 atoms): 615 to 704 s each on 16 vCPUs (AMD EPYC, Intel Xeon).", "r²SCAN+rVV10 elastic constants in VASP, with no result: 2,168 s on 16 vCPUs (AMD EPYC)."]}